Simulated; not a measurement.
{"material": "amorphous SiO₂/largely crystalline HfO₂ with an oxide layer of 75% Li and 25% Th", "family": "dipole layers between amorphous silica and largely crystalline hafnia", "design": {"dopant": "Th", "codopant": "Li", "share": 75}, "added_cations_1e14_per_cm2": {"Li": 5.44, "Th": 1.81}, "method": "Learned potentials made this structure. NEP89 quenched the two films, and PET-MAD relaxed them, and then, with every mass set to 25 u, melted the middle of the stack at 5000 K, held it at 3200 K for 4.5 ps, cooled it to 1400 K in 9 ps and then to 100 K, and relaxed it. r²SCAN at 500 eV (PAW, Γ point, dipole correction) then relaxed it for up to 12 steps, towards 0.12 eV/Å. Atoms tagged 0 stayed where the potentials put them, and those tagged 2 moved as one body. The undoped stacks' and crystalline oxides' values were calculated beforehand in the DFT code, with the same PAW files. A threshold shift is the vacuum step of a blank, which is the same stack with a layer of HfO₂, less this stack's.", "check_against_measurements": "This method missed its check: for six elements, differences between mean shifts were 0.32 V off, where 0.25 was allowed and predicting no change gives 0.44. That supports a large change's direction, and not its size. The other quantities are unchecked. No measured shift was compared for Li. No measured shift was compared for Th.", "limits": "There is no silicon channel, gate metal or fixed charge, and the layer was put at the interface by hand. The potentials have no explicit long-range electrostatics. PET-MAD's energies favour large dipoles more than r²SCAN's do, so it probably exaggerates differences between layers. The slab's free faces can set its gap. The melt's height is fixed by an assumed volume for each oxide, which the added thickness mostly repeats.", "note": "This is one small glass. Its step scatters from glass to glass by 0.6 to 1.2 V, depending on the layer, so only the mean of many is a prediction. A state's shares are as the DFT code divides it among the atoms, and another division would give other shares.", "zero_of_the_shifts": "The blank only adds HfO₂ to HfO₂, which should shift nothing, yet its vacuum step lies 0.26 ± 0.05 V from that of the stack with no layer, for an unknown cause. So the zero of these shifts is unsure by about that much, and those from the blank were mostly more negative than the measured ones.", "threshold_shift_of_all_cells_V": {"mean": -0.895, "standard_error": 0.072, "cells": 128, "mean_from_the_stack_with_no_layer": -0.631}, "r2SCAN": {"vacuum_step_hafnia_less_silica_eV": -2.77, "slab_gap_eV": 2.333, "highest_filled_state_shares": {"O": 0.93, "Si": 0.05, "Hf": 0.0, "Li": 0.02, "Th": 0.0}, "lowest_empty_state_shares": {"O": 0.39, "Si": 0.0, "Hf": 0.6, "Li": 0.0, "Th": 0.01}, "threshold_shift_V": 1.625, "largest_force_left_eV_per_angstrom": 0.109, "dopants": {"Li": {"effective_coordination_number": 2.71, "oxygen_bond_angstrom": 1.904, "share_of_its_oxygens_on_Si": 0.6, "share_of_its_oxygens_on_Hf": 0.53}, "Th": {"effective_coordination_number": 5.3, "oxygen_bond_angstrom": 2.314, "share_of_its_oxygens_on_Si": 0.45, "share_of_its_oxygens_on_Hf": 0.82}}, "Si_O_Si_bridges": 41, "oxygens_on_one_Si": 15, "O_O_bonds": 0}, "structure_from_the_learned_potentials": {"cell_angstrom": [10.5, 10.5, 28.0], "elements": "O O O O O O O O O Si O O Si Si O Si Si Si O O O O O O O Si O O O O O Si O O O O O O O O O O Si Si Si O Si O O O Si O O O Si Si O O Si Si Si O Si O Si Si O O Si O Si Si O Hf O O Hf Hf Hf O O Hf Hf O O O O Hf O O O O Hf Hf Hf Hf Hf O O O O Hf Hf O O O Hf O Hf O O O Hf Hf O O Hf O O Hf O Hf O O O Hf Hf O O O O O O Hf O O O O O O O O O O Li Th Li Li O O Th O Li O Li Li O O O", "tags": "011011101101010001010010001001110010000111001101111111010001000001001111211122121221111211221111112221122222122211212222221212211111221222121111111111111111111", "positions_angstrom": [[2.528, 2.356, 7.745], [1.472, 7.995, 16.651], [3.463, 7.184, 15.213], [9.384, 2.866, 5.472], [1.044, 1.323, 12.696], [1.355, 2.206, 10.034], [6.491, 9.52, 14.474], [5.701, 1.542, 8.131], [4.594, 2.108, 10.608], [1.458, 7.481, 9.895], [9.777, 0.232, 5.742], [1.334, 5.951, 10.496], [1.121, 2.605, 8.519], [5.116, 2.163, 15.656], [4.651, 5.591, 5.203], [5.046, 5.304, 8.357], [5.757, 1.38, 6.518], [9.782, 9.67, 9.783], [10.267, 6.33, 7.558], [6.741, 0.559, 12.237], [6.161, 8.542, 7.86], [0.676, 4.146, 8.363], [4.389, 7.296, 12.164], [8.3, 8.687, 6.191], [2.06, 7.514, 8.343], [2.782, 2.344, 6.127], [3.698, 9.912, 12.341], [6.246, 7.569, 5.417], [6.214, 5.723, 7.325], [9.942, 5.934, 12.278], [10.43, 8.151, 10.045], [0.083, 5.044, 11.075], [2.756, 3.814, 5.439], [6.211, 10.37, 6.043], [7.205, 2.049, 10.126], [10.495, 1.789, 7.678], [9.468, 9.701, 8.197], [2.093, 6.323, 6.034], [4.251, 1.66, 5.904], [5.01, 8.978, 10.208], [0.308, 0.169, 10.541], [7.24, 7.425, 10.032], [6.706, 8.83, 6.363], [8.045, 3.649, 6.059], [3.954, 8.66, 11.4], [8.344, 10.068, 10.444], [3.29, 5.213, 6.021], [0.071, 10.113, 15.172], [0.275, 3.566, 11.627], [4.817, 6.619, 9.25], [6.731, 0.491, 13.876], [5.584, 4.02, 9.186], [9.197, 1.639, 11.82], [3.528, 4.419, 13.104], [1.117, 7.121, 7.072], [7.859, 0.964, 11.115], [1.428, 1.684, 5.478], [7.371, 4.934, 5.231], [9.78, 4.975, 8.324], [0.326, 1.819, 11.289], [6.162, 5.963, 5.72], [6.855, 2.518, 6.082], [9.676, 9.382, 6.626], [8.59, 4.231, 7.499], [10.389, 1.69, 6.046], [5.919, 7.885, 9.351], [3.717, 4.89, 7.551], [0.492, 8.458, 6.381], [1.909, 6.877, 15.549], [9.417, 5.192, 9.9], [5.698, 2.414, 9.514], [10.113, 6.357, 13.83], [3.518, 9.124, 22.797], [3.374, 4.28, 17.468], [8.775, 0.443, 17.164], [8.221, 5.899, 16.952], [1.769, 2.723, 22.367], [1.77, 7.972, 22.365], [0.012, 4.096, 16.505], [7.021, 6.683, 22.734], [3.629, 0.232, 19.105], [3.518, 5.308, 21.267], [5.27, 7.971, 22.366], [3.79, 2.767, 18.662], [1.812, 5.503, 16.496], [7.024, 5.512, 19.183], [7.08, 8.008, 19.017], [0.023, 0.058, 21.266], [0.038, 5.668, 18.908], [9.915, 5.198, 14.935], [0.017, 3.874, 22.791], [5.268, 9.438, 20.977], [1.969, 1.488, 18.648], [5.339, 1.444, 18.738], [5.415, 6.975, 18.645], [10.095, 1.184, 14.169], [7.069, 4.338, 17.483], [5.195, 5.328, 17.333], [0.02, 6.684, 22.733], [3.521, 1.434, 22.74], [1.77, 4.187, 20.975], [4.333, 6.076, 13.626], [10.362, 9.728, 17.13], [8.772, 9.442, 20.973], [1.772, 1.461, 20.785], [8.773, 6.713, 20.779], [8.769, 2.721, 22.36], [0.02, 9.126, 22.791], [8.615, 1.629, 18.668], [7.017, 3.872, 22.786], [5.266, 1.459, 20.779], [7.021, 1.432, 22.73], [8.782, 7.033, 18.611], [1.598, 6.977, 18.711], [5.269, 6.71, 20.782], [8.125, 1.136, 14.348], [5.268, 2.722, 22.36], [8.769, 4.191, 20.972], [8.775, 1.462, 20.778], [0.019, 5.307, 21.265], [1.772, 6.709, 20.782], [7.02, 0.056, 21.264], [0.054, 0.711, 19.024], [3.52, 3.875, 22.793], [2.424, 8.382, 10.794], [7.018, 5.308, 21.265], [3.52, 0.057, 21.271], [0.084, 8.302, 18.831], [4.957, 0.891, 16.76], [1.17, 6.831, 14.131], [6.848, 2.799, 18.818], [1.851, 0.151, 17.177], [1.772, 9.436, 20.973], [8.771, 7.974, 22.362], [1.493, 3.23, 17.709], [3.519, 6.682, 22.737], [0.02, 1.433, 22.737], [5.267, 4.189, 20.971], [3.502, 7.964, 18.48], [7.02, 9.124, 22.79], [7.002, 0.3, 19.138], [3.214, 5.5, 19.081], [9.012, 3.338, 17.57], [6.351, 3.047, 16.143], [3.706, 3.489, 11.428], [7.341, 7.588, 15.266], [8.697, 6.922, 10.737], [2.641, 3.154, 14.118], [6.132, 6.007, 14.343], [3.758, 3.06, 15.749], [3.688, 9.319, 16.726], [5.612, 8.254, 16.964], [7.349, 9.47, 17.829], [0.323, 2.642, 15.262], [1.912, 10.214, 11.826], [4.814, 0.709, 11.724], [9.107, 7.575, 13.997], [5.413, 1.434, 14.25], [8.826, 8.365, 16.994]]}, "structure_after_r2SCAN": {"cell_angstrom": [10.5, 10.5, 28.0], "elements": "O O O O O O O O O Si O O Si Si O Si Si Si O O O O O O O Si O O O O O Si O O O O O O O O O O Si Si Si O Si O O O Si O O O Si Si O O Si Si Si O Si O Si Si O O Si O Si Si O Hf O O Hf Hf Hf O O Hf Hf O O O O Hf O O O O Hf Hf Hf Hf Hf O O O O Hf Hf O O O Hf O Hf O O O Hf Hf O O Hf O O Hf O Hf O O O Hf Hf O O O O O O Hf O O O O O O O O O O Li Th Li Li O O Th O Li O Li Li O O O", "tags": "011011101101010001010010001001110010000111001101111111010001000001001111211122121221111211221111112221122222122211212222221212211111221222121111111111111111111", "positions_angstrom": [[2.528, 2.356, 7.745], [1.395, 8.213, 16.505], [3.394, 7.268, 15.134], [9.384, 2.866, 5.472], [1.056, 1.399, 12.69], [1.366, 2.226, 10.034], [6.346, 9.777, 14.513], [5.701, 1.542, 8.131], [4.628, 2.116, 10.591], [1.444, 7.496, 9.884], [9.777, 0.232, 5.742], [1.318, 5.972, 10.494], [1.121, 2.605, 8.519], [5.009, 2.393, 15.535], [4.651, 5.591, 5.203], [5.046, 5.304, 8.357], [5.757, 1.38, 6.518], [9.782, 9.69, 9.777], [10.267, 6.33, 7.558], [6.721, 0.606, 12.202], [6.161, 8.542, 7.86], [0.676, 4.146, 8.363], [4.363, 7.36, 12.179], [8.3, 8.687, 6.191], [2.06, 7.514, 8.343], [2.782, 2.344, 6.127], [3.656, 9.955, 12.325], [6.246, 7.569, 5.417], [6.214, 5.723, 7.325], [9.89, 5.974, 12.233], [10.422, 8.17, 10.042], [0.06, 5.073, 11.058], [2.756, 3.814, 5.439], [6.211, 10.37, 6.043], [7.245, 2.082, 10.094], [10.495, 1.789, 7.678], [9.468, 9.701, 8.197], [2.093, 6.323, 6.034], [4.251, 1.66, 5.904], [4.965, 9.009, 10.19], [0.308, 0.194, 10.539], [7.194, 7.482, 10.091], [6.706, 8.83, 6.363], [8.045, 3.649, 6.059], [3.916, 8.697, 11.387], [8.35, 10.099, 10.444], [3.29, 5.213, 6.021], [-0.076, 10.286, 15.072], [0.246, 3.595, 11.612], [4.811, 6.624, 9.247], [6.639, 0.705, 13.835], [5.585, 4.033, 9.201], [9.202, 1.651, 11.835], [3.558, 4.491, 13.012], [1.117, 7.121, 7.072], [7.86, 0.994, 11.098], [1.428, 1.684, 5.478], [7.371, 4.934, 5.231], [9.78, 4.975, 8.324], [0.341, 1.85, 11.274], [6.162, 5.963, 5.72], [6.855, 2.518, 6.082], [9.676, 9.382, 6.626], [8.59, 4.231, 7.499], [10.389, 1.69, 6.046], [5.894, 7.906, 9.353], [3.717, 4.89, 7.551], [0.492, 8.458, 6.381], [1.827, 7.045, 15.456], [9.394, 5.206, 9.887], [5.724, 2.425, 9.495], [10.026, 6.498, 13.75], [3.404, 9.361, 22.684], [3.263, 4.483, 17.364], [8.676, 0.68, 17.056], [8.085, 6.158, 16.849], [1.655, 2.96, 22.254], [1.655, 8.209, 22.252], [-0.082, 4.256, 16.408], [6.906, 6.92, 22.621], [3.529, 0.456, 19.008], [3.404, 5.545, 21.154], [5.155, 8.208, 22.253], [3.681, 2.982, 18.551], [1.677, 5.719, 16.463], [6.91, 5.724, 19.074], [6.961, 8.22, 18.931], [-0.092, 0.296, 21.153], [-0.083, 5.891, 18.853], [9.801, 5.377, 14.885], [-0.098, 4.111, 22.678], [5.153, 9.676, 20.865], [1.867, 1.684, 18.534], [5.23, 1.67, 18.622], [5.291, 7.177, 18.533], [9.989, 1.356, 14.057], [6.956, 4.568, 17.35], [5.068, 5.522, 17.241], [-0.094, 6.921, 22.62], [3.406, 1.671, 22.627], [1.655, 4.425, 20.862], [4.334, 6.122, 13.618], [10.256, 9.955, 17.026], [8.657, 9.68, 20.861], [1.657, 1.698, 20.672], [8.658, 6.95, 20.666], [8.655, 2.958, 22.247], [-0.094, 9.363, 22.678], [8.498, 1.857, 18.551], [6.902, 4.109, 22.674], [5.151, 1.696, 20.666], [6.906, 1.67, 22.618], [8.665, 7.262, 18.508], [1.494, 7.178, 18.58], [5.155, 6.948, 20.669], [8.02, 1.372, 14.305], [5.153, 2.959, 22.248], [8.654, 4.428, 20.859], [8.66, 1.7, 20.665], [-0.096, 5.544, 21.152], [1.657, 6.947, 20.669], [6.905, 0.293, 21.152], [-0.056, 0.921, 18.916], [3.405, 4.112, 22.68], [2.391, 8.409, 10.794], [6.904, 5.545, 21.152], [3.405, 0.294, 21.158], [-0.006, 8.512, 18.701], [4.84, 1.122, 16.635], [1.083, 6.971, 14.043], [6.718, 3.028, 18.683], [1.767, 0.348, 17.063], [1.658, 9.673, 20.86], [8.656, 8.211, 22.249], [1.387, 3.423, 17.62], [3.404, 6.92, 22.624], [-0.095, 1.67, 22.624], [5.152, 4.426, 20.858], [3.388, 8.189, 18.355], [6.905, 9.361, 22.678], [6.889, 0.524, 19.025], [3.124, 5.72, 18.988], [8.89, 3.566, 17.471], [6.243, 3.276, 16.019], [3.894, 3.619, 11.341], [7.277, 7.816, 15.172], [8.678, 6.935, 10.687], [2.572, 3.198, 13.895], [6.127, 6.14, 14.352], [3.646, 3.282, 15.645], [3.613, 9.517, 16.582], [5.504, 8.431, 16.863], [7.21, 9.683, 17.722], [0.202, 2.792, 15.187], [1.869, 10.23, 11.794], [4.808, 0.672, 11.609], [9.031, 7.733, 13.864], [5.321, 1.681, 14.119], [8.705, 8.606, 16.901]]}, "run_times": ["melt and quench of 2 cells with the learned potential PET-MAD, 64 runs (159 atoms): 2,558 to 6,768 s each on 4 vCPUs (AMD EPYC, Intel Xeon).", "r²SCAN relaxation, 128 runs (159 atoms): 116 to 1,027 s each on 16 vCPUs (AMD EPYC, Intel Xeon).", "HSE06 single point, 4 runs (159 atoms): 545 to 753 s each on 16 vCPUs (Intel Xeon)."]}